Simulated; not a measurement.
{"material": "amorphous Y₄₃Zr₄₃Hf₁₄ oxide", "nominal_atomic_percent": {"Hf": 5.03, "O": 64.09, "Y": 15.44, "Zr": 15.44}, "how_its_cells_were_made": "The learned potential PET-MAD-S 1.6 cooled 6 melts of about 103 atoms (starting temperature 3700 to 4500 K) at 81 to 300 K/ps, with its pressure corrected to DFT's, to 45% of their starting temperature, and then to 300 K in a few ps. VASP, in r²SCAN+rVV10 without spin, then relaxed each glass's atoms and volume at 0 K. Springs kept the hot anions from pairing. So fast a quench leaves more disorder than a real glass has, and the composition may really crystallise or unmix.", "cell": "Number 2 of 6. One cell's values scatter about the glass's.", "atoms_in_the_cell": {"Hf": 5, "O": 66, "Y": 16, "Zr": 16}, "structure": {"method": "A learned potential's quench, last relaxed in r²SCAN+rVV10 by our DFT code.", "cubic_cell_side_angstrom": 11.15, "positions_angstrom": {"Hf": [[7.67, 7.69, 3.42], [0.9, 10.58, 2.93], [11.07, 2.33, 1.45], [6.17, 6.79, 8.35], [5.98, 9.5, 5.9]], "O": [[1.1, 1.64, 9.7], [4.64, 7.67, 9.3], [9.75, 0.59, 5.48], [3.29, 3.35, 8.67], [7.55, 3.84, 9.75], [9.56, 9.82, 10.02], [1.25, 8.65, 2.51], [3.83, 9.68, 10.78], [3.95, 8.32, 1.63], [9.71, 3.95, 7.75], [0.9, 8.5, 5.69], [9.06, 3.55, 5.11], [10.07, 7.02, 10.81], [5.31, 5.05, 9.06], [4.0, 1.73, 6.18], [4.8, 2.0, 3.64], [10.52, 6.58, 7.67], [6.42, 3.7, 5.08], [5.65, 0.26, 1.37], [6.55, 9.64, 10.3], [10.71, 0.98, 2.94], [2.94, 10.89, 2.81], [1.93, 2.75, 4.05], [7.47, 9.67, 4.24], [9.42, 7.49, 2.35], [6.9, 1.1, 10.13], [4.99, 10.88, 4.72], [4.77, 6.32, 6.82], [4.28, 2.01, 10.79], [2.52, 5.06, 6.38], [10.32, 3.63, 2.7], [1.11, 5.73, 2.69], [10.5, 9.71, 4.01], [1.29, 9.25, 9.88], [6.72, 2.52, 7.3], [6.52, 3.21, 1.29], [3.27, 4.5, 0.32], [3.13, 6.6, 4.16], [1.38, 5.01, 8.99], [0.74, 10.74, 0.82], [2.37, 7.29, 8.07], [11.15, 3.85, 11.08], [7.07, 8.48, 7.44], [9.72, 0.92, 8.79], [0.25, 5.35, 5.17], [6.74, 8.41, 1.72], [4.1, 0.29, 8.71], [8.5, 10.62, 1.7], [5.7, 7.96, 4.48], [5.32, 6.14, 0.78], [7.77, 1.55, 3.23], [7.07, 5.82, 3.53], [0.81, 2.81, 6.71], [3.91, 4.53, 3.15], [1.12, 10.77, 7.81], [6.83, 0.05, 6.58], [1.9, 2.39, 1.19], [8.46, 5.07, 1.24], [4.17, 9.23, 6.7], [7.14, 6.95, 10.21], [9.06, 7.4, 4.99], [1.34, 0.24, 4.95], [9.59, 9.45, 7.24], [7.63, 5.91, 7.12], [1.82, 7.11, 0.21], [9.39, 1.79, 0.44]], "Y": [[2.89, 7.65, 5.97], [10.89, 2.37, 4.81], [3.23, 6.2, 1.74], [8.02, 10.68, 8.6], [2.35, 1.55, 7.73], [0.57, 7.16, 9.47], [8.65, 8.55, 0.35], [11.1, 7.46, 3.94], [5.1, 9.81, 2.8], [3.19, 9.38, 8.64], [5.25, 5.64, 4.66], [10.54, 5.65, 1.22], [5.56, 2.85, 9.12], [9.54, 2.89, 9.65], [7.99, 3.84, 3.16], [4.26, 2.86, 1.69]], "Zr": [[6.91, 5.03, 0.11], [7.52, 1.14, 1.11], [5.07, 0.14, 10.5], [0.37, 4.75, 7.12], [3.39, 5.43, 8.21], [2.11, 9.03, 0.67], [5.42, 8.06, 0.03], [8.99, 7.56, 6.91], [0.06, 10.97, 9.77], [8.87, 11.02, 3.73], [5.9, 1.67, 5.5], [11.11, 10.27, 6.14], [2.04, 3.37, 10.48], [7.97, 3.96, 6.67], [2.05, 4.79, 4.25], [3.18, 1.12, 4.37]]}}, "density": {"method": "The volume that VASP's r²SCAN+rVV10 gave after the learned potential's quench.", "known_error": "It was 4% from the measured density (root mean square) in 45 oxide glasses and dense films.", "g_per_cm3": 5.79}, "thermal_conductivity": {"method": "Calculated by the harmonic theory of Allen and Feldman, in r²SCAN+rVV10 without spin, by our plane-wave PAW DFT code. That relaxed the cell's atoms again at its volume, to 0.003 eV/Å, and found its force constants by perturbation theory, at 500 eV and Γ. They were interpolated to 4×4×4 wavevectors, with the long-ranged forces of the Born charges. A mode's diffusivity sums its couplings to the others by the heat flux, and we gave that sum's delta function a Gaussian's standard deviation of 1 meV, which is four spacings of the lower half of the modes. The modes have Bose–Einstein statistics, and the structure is frozen at every temperature. Anharmonicity, the long free paths of sound waves, any electrons' heat and a film's interfaces are left out.", "known_error": "It usually reads low, and it failed its check on films. For about 55 bulk oxide glasses at room temperature, it gave a median 0.8 of the measured value, and 0.65 to 1.1 for eight in ten. About a quarter of those were measured as diffusivities, which we multiplied by our own heat capacities. For 19 oxide and nitride films the median was 0.8 too, but that range was 0.5 to 1.6, and it predicted the changes between one laboratory's films no better than assuming none. In–Zn and In–Ga–Zn oxides read 0.45 to 0.75, and no oxide of Hf or Zr could be checked. Other temperatures are nearly unchecked, and the cold values can be much lower still, as Si₃N₄'s was at 100 K.", "cautions": ["Some of these results are doubtful; see the notes after them."], "at_300_k_w_per_m_k": 0.931, "along_x_y_and_z_at_300_k_w_per_m_k": [0.915, 0.963, 0.914], "by_temperature_w_per_m_k": {"100 K": 0.477, "150 K": 0.66, "200 K": 0.786, "250 K": 0.872, "300 K": 0.931, "400 K": 1.0, "500 K": 1.04, "600 K": 1.06}, "notes_on_the_results": {"cautions": ["In this cell, the Bragg reflections are near or over our limit for a glass, so there may be some crystalline order."]}}, "dielectric_response": {"method": "Perturbation theory in r²SCAN+rVV10 by our DFT code, on a shifted 2×2×2 mesh, with the ions' part from the harmonic modes at Γ. One soft mode can dominate that part in a cell.", "known_error": "These weren't themselves checked against measurements. In 356 oxide cells both constants were a median 2% above those of a method in VASP, whose static constant erred by about 25% against measured oxides. That one was 1.6 to 1.8 times too high for five of nine films with much La or Zr, and only 0.4 to 0.6 of the four highest measured constants, those of Nb₂O₅, SrTa₂O₆, LaLuO₃ and a bismuth borate.", "electronic_dielectric_constant": 4.24, "static_dielectric_constant": 20.0, "mean_born_charges_e": {"Hf": 4.81, "O": -2.51, "Y": 3.92, "Zr": 4.94}}, "notes_on_the_results": {"remarks": ["2 of the 6 melts showed Bragg peaks at first, and ended amorphous only when cooled again, faster."]}, "run_times": ["r²SCAN+rVV10 relaxation, perturbation theory with a field and Allen–Feldman sums in our DFT code (103 atoms): 652 s on 16 vCPUs (AMD EPYC)."]}